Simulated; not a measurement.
{"formula": "Rb3ScNb2O8", "space_group": "P-3m1", "property": "effective masses", "method": {"name": "r²SCAN without spin–orbit coupling or phonons, as the bare bands' conductivity masses, averaged over each edge's carriers at 300 K", "program": "The DFT code and BoltzTraP2 26.3.1", "known_error": "We have no test on bands as narrow as its holes', whose masses depend strongly on the functional, and whose real carriers often hop as small polarons, while in our tests the electrons' masses of 12 semiconductors were 8% off HSE06's."}, "notes": ["A carrier's mass is the harmonic mean over directions.", "The distance to the next band is the least at one k-point, among the states within 0.1 eV of the edge.", "The remaining notes are on the crystal's structure and ground state.", "In a wide-gap oxide of Ti, V, Nb, Ta, Mo or W, the gap in r²SCAN is typically 0 to 15% below the measured edge of absorption, by our tests."], "values": {"electron_mass_mₑ": 1.2, "electron_masses_by_direction_mₑ": {"in the ab plane": 0.93, "along c": 3.2}, "electron_density_of_states_mass_mₑ": 2.0, "effective_density_of_conduction_states_at_300_K_per_cm3": 7.3e+19, "conduction_bottom_at": "Γ", "distance_to_the_next_conduction_band_eV": 0.0, "hole_mass_mₑ": 3.2, "hole_masses_by_direction_mₑ": {"in the ab plane": 3.3, "along c": 3.1}, "hole_density_of_states_mass_mₑ": 8.2, "effective_density_of_valence_states_at_300_K_per_cm3": 5.9e+20, "valence_top_at": "M", "distance_to_the_next_valence_band_eV": 0.0}, "structure": {"cell": {"a": 6.034, "c": 7.834}, "sites": [["Rb", "1a", 0, 0, 0], ["Rb", "2d", "1/3", "2/3", 0.3111], ["Sc", "1b", 0, 0, 0.5], ["Nb", "2d", "1/3", "2/3", 0.742], ["O", "2d", "1/3", "2/3", 0.9703], ["O", "6i", 0.1652, 0.8348, 0.6591]], "relaxed_in": "r²SCAN", "starting_structure": "a calculated one, made by putting other elements into a structure from the Materials Project or the Crystallography Open Database and relaxing it with the learned potential PET-OMat"}, "ground_state": {"method": "r²SCAN", "program": "dft", "energy_above_hull_meV_per_atom": 18, "magnetic_order": "none"}, "notes_on_the_results": {"notes": ["Two bands meet at the conduction bottom, to within 5 meV."]}, "run_times": {"this_property": ["r²SCAN single point with band energies, 2 runs (14 atoms, 36 k-points): 7 s (bands at 1 k-point) and 22 s (bands at 38 k-points) on 4 vCPUs (Intel Xeon).", "r²SCAN single point with band energies, 4 runs (14 atoms, 36 k-points): from 8 s (bands at 256 k-points) to 25 s (bands at 320 k-points) on 16 vCPUs, summing to 69 s.", "BoltzTraP2, band interpolation and Boltzmann transport (14 atoms, 8 bands, 487 irreducible k-points): 6 s on 4 vCPUs (AMD EPYC).", "Together these used 21 vCPU-minutes."]}}